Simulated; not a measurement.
{"formula": "In3SeF7", "space_group": "P3m1", "property": "refractive index and optical absorption", "method": {"name": "r²SCAN+rVV10 by independent particles, moved to HSE06's gap, without excitons, local fields, phonons or spin–orbit coupling", "program": "dft", "known_error": "In our tests on 54 crystals with direct gaps over 1.2 eV, it missed the refractive index measured below the gap by 3% on average, while Abbe numbers were about a quarter too high, and absorption near the edge was often only half the measured."}, "notes": ["Local fields would lower the index and the absorption most for light polarised perpendicular to its layers. In our tests on four layered semiconductors, that index less the one within the layers was 0.2 to 0.6 too high, so a large birefringence may be half the real one, and a small one many times too small or of the wrong sign.", "The onsets share the error of HSE06's gap. In our tests on 31 oxides and halides of Zn, Cd, Ga, In, Ge, Sn or Sb, HSE06's gap was nearly always narrower than the measured one, by 0.55 eV on average.", "The remaining notes are on the crystal's structure and ground state.", "The gap of a halide in r²SCAN+rVV10 is typically 25 to 35% too narrow, by our tests."], "caution": "Some of these results are doubtful; see the notes after them.", "structure": {"cell": {"a": 6.814, "c": 5.673}, "sites": [["In", "3d", 0.1623, 0.8377, 0], ["Se", "1a", 0, 0, 0.3099], ["F", "1b", "1/3", "2/3", 0.8115], ["F", "3d", 0.4823, 0.5177, 0.1498], ["F", "3d", 0.8566, 0.1434, 0.8036]], "relaxed_in": "r²SCAN+rVV10", "starting_structure": "a calculated one from the Alexandria database"}, "values": {"refractive_index_at_long_wavelengths": 1.6, "electronic_permittivity": 2.56, "refractive_index_at_589_nm": 1.63, "refractive_index_at_589_nm_by_polarisation": {"across c": 1.63, "along c": 1.64}, "birefringence_at_long_wavelengths": 0.003, "birefringence_at_589_nm": 0.009, "abbe_number": 25, "onset_of_direct_absorption_at_1_per_μm_eV": 3.97, "onset_above_band_gap_eV": 0.09, "onset_of_direct_absorption_at_10_per_μm_eV": 4.66, "direct_absorption_at_589_nm_per_μm": 0, "efficiency_of_an_ideal_solar_cell_0.5_μm_thick_by_direct_absorption_percent": 0.0}, "ground_state": {"method": "r²SCAN+rVV10", "program": "dft", "energy_above_hull_meV_per_atom": 141, "magnetic_order": "none"}, "notes_on_the_results": {"notes": ["Every transition is moved up by 0.76 eV, which makes the least direct gap 3.96 eV, as in HSE06. The band gap in HSE06 is 3.88 eV, and without phonons nothing is absorbed between the two.", "The transition across r²SCAN+rVV10's least direct gap, at Γ, is allowed: its Kane energy 2|p|²/m is 1.21 eV, as a mean over polarisations (1.8 across c and 0.00 along c). That is summed over the 2 transitions within about 0.03 eV of the lowest.", "The polarisations' onsets lie close together: their spread, from where one reaches 1 per μm to where all do, is 0.02 eV.", "Up to 11 eV, the mean ε₂, smoothed by 0.1 eV, has peaks of 1.2 at 5.3 eV, 2.7 at 6.6 eV, 2.8 at 8.6 eV and 3.4 at 10.4 eV.", "Spin–orbit coupling, which is left out, narrows the band gap by 0.09 eV, and may move the onsets by as much."]}, "run_times": {"this_property": ["HSE06 single point with band energies (11 atoms, 36 k-points, bands at 3 k-points): 17 s on 16 vCPUs (AMD EPYC).", "r²SCAN+rVV10 single point with independent-particle optics (11 atoms, 80 k-points, 96 bands, k·p interpolation between the k-points): 36 s on 4 vCPUs (AMD EPYC).", "r²SCAN+rVV10 single point with independent-particle optics (11 atoms, 80 k-points, 1 k-point for the optics, 21 empty bands): 27 s on 4 vCPUs (AMD EPYC).", "Together these used 8.7 vCPU-minutes."]}}